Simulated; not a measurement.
{"formula": "Cs2Zn4V4O15", "space_group": "C2/c", "property": "refractive index and optical absorption", "method": {"name": "r²SCAN by independent particles, moved to HSE06's gap, without excitons, local fields, phonons or spin–orbit coupling", "program": "dft", "known_error": "In our tests on 54 crystals with direct gaps over 1.2 eV, it missed the refractive index measured below the gap by 3% on average, while Abbe numbers were about a quarter too high, and absorption near the edge was often only half the measured."}, "notes": ["The onsets share the error of HSE06's gap. In our tests on 35 oxides of early transition metals to which it gave over 4 eV, HSE06's gap was always wider than the measured one, mostly an edge of absorption, by 1.0 eV on average.", "The remaining notes are on the crystal's structure and ground state.", "In a chromate or an alkali metal's vanadate, the gap in r²SCAN can be too wide, as four were by 15 to 23% in our tests."], "structure": {"cell": {"a": 15.866, "b": 5.333, "c": 21, "beta": 103.03}, "sites": [["Cs", "8f", 0.1284, 0.2401, 0.1778], ["Zn", "8f", 0.0786, 0.2115, 0.9563], ["Zn", "8f", 0.1607, 0.2785, 0.3918], ["V", "8f", 0.0962, 0.23, 0.8067], ["V", "8f", 0.1298, 0.2659, 0.5433], ["O", "4e", 0, 0.6718, 0.25], ["O", "8f", 0.0436, 0.15, 0.5691], ["O", "8f", 0.093, 0.0821, 0.3205], ["O", "8f", 0.1084, 0.3885, 0.8819], ["O", "8f", 0.119, 0.4214, 0.0306], ["O", "8f", 0.1356, 0.1162, 0.4693], ["O", "8f", 0.177, 0.2959, 0.774], ["O", "8f", 0.2185, 0.2057, 0.6035]], "relaxed_in": "r²SCAN", "starting_structure": "a measured one from the Crystallography Open Database"}, "values": {"refractive_index_at_long_wavelengths": 1.82, "electronic_permittivity": 3.31, "refractive_index_at_589_nm": 1.86, "refractive_index_at_589_nm_by_polarisation": {"nearly perpendicular to the ab plane": 1.85, "along b": 1.86, "at 8° from a": 1.87}, "birefringence_at_long_wavelengths": 0.027, "birefringence_at_589_nm": 0.029, "abbe_number": 27, "onset_of_direct_absorption_at_1_per_μm_eV": 4.91, "onset_above_band_gap_eV": 0.01, "onset_of_direct_absorption_at_10_per_μm_eV": 5.13, "direct_absorption_at_589_nm_per_μm": 0, "efficiency_of_an_ideal_solar_cell_0.5_μm_thick_by_direct_absorption_percent": 0.0}, "ground_state": {"method": "r²SCAN", "program": "dft", "energy_above_hull_meV_per_atom": 0, "magnetic_order": "none"}, "notes_on_the_results": {"notes": ["Every transition is moved up by 1.30 eV, which makes the least direct gap 4.90 eV, as in HSE06. That is also its band gap.", "The transition across r²SCAN's least direct gap, at Γ, is weak: its Kane energy 2|p|²/m is 0.05 eV, as a mean over polarisations. Several states lie at each end, and the Kane energy is summed over those at one end. The first transition at that point whose mean Kane energy is 1 eV or more lies 0.79 eV higher.", "The polarisations' onsets lie close together: their spread, from where one reaches 1 per μm to where all do, is 0.06 eV.", "Up to 12 eV, the mean ε₂, smoothed by 0.1 eV, has peaks of 4.1 at 5.7 eV, 4.1 at 7.5 eV and 2.1 at 11.4 eV."]}, "run_times": {"this_property": ["HSE06 single point with band energies (50 atoms, 12 k-points, bands at 5 k-points): 53 s on 32 vCPUs (AMD EPYC).", "r²SCAN single point with independent-particle optics (50 atoms, 24 k-points, 12-point k-mesh for the optics, 420 bands, k·p interpolation between the k-points): 99 s on 16 vCPUs (AMD EPYC).", "r²SCAN single point with independent-particle optics (50 atoms, 24 k-points, 1 k-point for the optics, 134 empty bands): 30 s on 16 vCPUs (AMD EPYC).", "Together these used 63 vCPU-minutes."]}}